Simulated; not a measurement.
{"formula": "AgNi2CoF8", "space_group": "Cmmm", "property": "dielectric response", "method": {"name": "PBEsol+U (U = 5 eV on Ag, 3.32 eV on Co and 6.2 eV on Ni) perturbation theory, at 0 K", "program": "dft", "known_error": "In our tests of PBEsol on magnetic insulators, nearly all with a U, the electronic permittivity was typically 17% above the measured one (17 crystals, whose mean errors ran from 5 to 40%), and the static one typically 15% off, mostly too high, and at worst by about 43% (19, many measured at room temperature), but no tested crystal had a moment on a 4d or 5d metal."}, "notes": ["The remaining notes are on the crystal's structure and ground state.", "r²SCAN+U can choose the wrong magnetic order, or give one to a crystal that really has none."], "caution": "The crystal's structure or ground state is in some doubt; see the notes after the results.", "values": {"static_permittivity": null, "electronic_permittivity": null, "ionic_permittivity": null, "refractive_index": null, "principal_refractive_indices": null, "birefringence": null, "reflectance_below_the_gap": null, "electronic_polarisability_Å3_per_formula_unit": null, "static_permittivity_tensor": null, "electronic_permittivity_tensor": null, "born_charges_e": null, "infrared_active_frequencies_cm-1": null, "permittivity_that_each_adds": null, "other_optical_frequencies_cm-1": null, "highest_polar_longitudinal_frequency_cm-1": null}, "structure": {"cell": {"a": 6.67, "b": 6.694, "c": 6.491}, "sites": [["Ag", "2a", 0, 0, 0], ["Ni", "4l", 0, 0.5, 0.2586], ["Co", "2d", 0, 0, 0.5], ["F", "4g", 0.3169, 0, 0], ["F", "4h", 0.3048, 0, 0.5], ["F", "8n", 0, 0.2067, 0.2769]], "relaxed_in": "r²SCAN+U (U = 2.4 eV on Ni and 2.3 eV on Co)", "starting_structure": "a calculated one from the Alexandria database"}, "ground_state": {"method": "r²SCAN+U", "program": "dft", "energy_above_hull_meV_per_atom": 36, "magnetic_order": "ferrimagnetic"}, "notes_on_the_results": {"notes": ["No permittivity is given. In r²SCAN+U the gap is under 0.3 eV, so the crystal was relaxed again in PBEsol+U, with a U of 5 eV on Ag, 3.32 eV on Co and 6.2 eV on Ni. These results are for that crystal, and the structure that is given is the one from which it began. The new cell is 1.4% larger. In PBEsol+U the crystal has no gap, so it screens a steady field completely.", "The remaining notes are on the crystal's structure and ground state.", "The crystal has moments on Ag, which has no U, and in our tests on such compounds so narrow a gap in r²SCAN+U was typically a seventh of HSE06's."]}, "run_times": {"this_property": ["PBEsol+U single point, 4 runs (12 atoms, spin-polarised): from 7 s to 14 s (both of those: 72 k-points) on 4 vCPUs, summing to 40 s.", "PBEsol+U single point (12 atoms, 640 k-points, spin-polarised): 31 s on 16 vCPUs (Intel Xeon).", "PBEsol+U search for the lowest filling of the orbitals, 2 runs (12 atoms, 3×3×3 k-mesh, spin-polarised, light settings): 11 to 36 s each on 4 vCPUs (Intel Xeon).", "PBEsol+U relaxation, 2 runs (12 atoms, spin-polarised): 12 s (144 k-points, 10 steps) and 31 s (256 k-points, 8 steps) on 16 vCPUs.", "PBEsol+U single point with band energies, 4 runs (12 atoms, 640 k-points, spin-polarised): from 11 s (bands at 57 k-points) to 42 s (bands at 791 k-points) on 16 vCPUs, summing to 99 s.", "Together these used 52 vCPU-minutes."]}}